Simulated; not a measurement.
{"formula": "Bi3OsO7", "space_group": "P2_1", "property": "refractive index and optical absorption", "method": {"name": "r²SCAN by independent particles, moved to HSE06's gap, without excitons, local fields, phonons or spin–orbit coupling", "program": "dft", "known_error": "We have no test on magnets, and in our tests on 54 other crystals with direct gaps over 1.2 eV, it missed the refractive index measured below the gap by 3% on average."}, "notes": ["Spin–orbit coupling, which is left out, may change the gap and this spectrum.", "The onsets share the error of HSE06's gap. In our one test on a magnet of a 4d or 5d metal HSE06's gap was about 2 eV wider than the measured one, and in 44 magnetic insulators of 3d metals it missed by 0.7 eV on average.", "The remaining notes are on the crystal's structure and ground state.", "With spin–orbit coupling a gap in r²SCAN is usually too narrow, so it needn't be nearer the real one than the gap without.", "The magnetic orders were compared without spin–orbit coupling, which is strong on Os, and can change which is lowest.", "r²SCAN can choose the wrong magnetic order, or give one to a crystal that really has none."], "caution": "Some of these results are doubtful; see the notes after them.", "values": {"refractive_index_at_long_wavelengths": 2.81, "electronic_permittivity": 7.9, "refractive_index_at_589_nm": 4.09, "refractive_index_at_589_nm_by_polarisation": {"nearly perpendicular to the bc plane": 3.34, "at 5° from c": 3.92, "along b": 4.88}, "birefringence_at_long_wavelengths": 0.267, "birefringence_at_589_nm": 1.532, "abbe_number": null, "onset_of_direct_absorption_at_1_per_μm_eV": 1.91, "onset_above_band_gap_eV": 0.34, "onset_of_direct_absorption_at_10_per_μm_eV": 2.11, "direct_absorption_at_589_nm_per_μm": 9.9, "efficiency_of_an_ideal_solar_cell_0.5_μm_thick_by_direct_absorption_percent": 19.4}, "structure": {"cell": {"a": 6.648, "b": 7.535, "c": 6.67, "beta": 107.87}, "sites": [["Bi", "2a", 0.0006, 0, 0.0201], ["Bi", "2a", 0.4644, 0.2436, 0.9533], ["Bi", "2a", 0.4797, 0.9945, 0.4927], ["Os", "2a", 0.0014, 0.7418, 0.5011], ["O", "2a", 0.0208, 0.7795, 0.7937], ["O", "2a", 0.0469, 0.9918, 0.4538], ["O", "2a", 0.0673, 0.2064, 0.8087], ["O", "2a", 0.3049, 0.7077, 0.5677], ["O", "2a", 0.315, 0.2759, 0.5841], ["O", "2a", 0.3599, 0.9789, 0.1298], ["O", "2a", 0.3628, 0.5359, 0.1473]], "relaxed_in": "r²SCAN", "starting_structure": "a calculated one from the Alexandria database"}, "ground_state": {"method": "r²SCAN", "program": "dft", "energy_above_hull_meV_per_atom": 16, "magnetic_order": "antiferromagnetic"}, "notes_on_the_results": {"notes": ["Every transition is moved up by 1.01 eV, which makes the least direct gap 1.87 eV, as in HSE06. The band gap in HSE06 is 1.57 eV, and without phonons nothing is absorbed between the two.", "The transition across r²SCAN's least direct gap is weak: its Kane energy 2|p|²/m is 0.09 eV, as a mean over polarisations. Several states lie at each end, and the Kane energy is summed over those at one end. The first transition at that point whose mean Kane energy is 1 eV or more lies 0.31 eV higher.", "Some polarisation reaches 1 per μm at 1.89 eV, and at 1.98 eV all of them do, a spread of 0.10 eV. The first polarisation lies at 4° from a and the last at 30° from c, 82° apart.", "Up to 9 eV, the mean ε₂, smoothed by 0.1 eV, has peaks of 9.9 at 2.3 eV, 3.9 at 3.7 eV, 6.6 at 5.1 eV and 7.4 at 6.4 eV.", "Light of 589 nm lies above the direct gap, so the index there is the real part of a complex one, which we haven't tested and which can change fast with the wavelength. The mean index doesn't rise from 656 nm to 486, where it is 3.48 and 2.70, so it has no Abbe number.", "Sunlight (AM1.5G) offers 26.6 mA/cm² above the band gap of 1.57 eV, of which a film 500 nm thick on a mirror, with no reflection at its front, absorbs 16.7 by direct transitions. With only the radiative loss of a perfect absorber with that gap, a film's efficiency would be 19.4%. With so indirect a gap a real film also absorbs with a phonon's help, as silicon does, and could be far more efficient. That is as uncertain as the absorption near the edge.", "The shift exceeds the gap that it corrects, so the strength of the absorption near the edge is uncertain. Where that absorption is strong, the index is uncertain too, even at long wavelengths. In a magnet one shift for all transitions is crude, and those within an ion's own shell, which colour many such crystals, are missing. With Bi, spin–orbit coupling could lower the edge by anything from almost nothing to about 1.2 eV, and no value from this spectrum is corrected for that. If p, d or f levels of Bi and Os form a band edge, spin–orbit coupling mixes them, which can brighten a weak or forbidden transition, though not one that parity forbids, and can shrink the spread between polarisations.", "HSE06 can hold up moments and open a false gap in a compound of a 4d or 5d metal that is really a metal, as many ruthenates and molybdates are.", "The remaining notes are on the crystal's structure and ground state.", "The crystal's relaxation began in space group C222_1 with 22 atoms in the primitive cell, and didn't keep that symmetry.", "The ground state's band edges weren't searched for again with spin–orbit coupling, so its gap with that may be too wide.", "Without a U, the gap in r²SCAN of a compound with moments on an open d shell can be several times too narrow."]}, "run_times": {"this_property": ["HSE06 single point with band energies (44 atoms, 18 k-points, bands at 6 k-points, spin-polarised): 1.8 min on 32 vCPUs (AMD EPYC).", "r²SCAN single point with independent-particle optics (44 atoms, 75 k-points, 360 bands, k·p interpolation between the k-points, spin-polarised): 6.4 min on 16 vCPUs (Intel Xeon).", "r²SCAN single point with independent-particle optics (44 atoms, 75 k-points, 1 k-point for the optics, 77 empty bands, spin-polarised): 3.7 min on 16 vCPUs (Intel Xeon).", "Together these used 3.7 vCPU-hours."]}}